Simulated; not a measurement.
{"formula": "KLaGeSe4", "space_group": "P2_1", "property": "band gap", "method": {"name": "HSE06, without phonons or spin–orbit coupling, but for the values that name the coupling", "program": "dft", "known_error": "In our tests on 150 semiconductors to which it gave 1 to 4 eV, HSE06 missed the measured gap by 0.3 eV on average, and was up to about 1 eV too narrow in ionic ones."}, "notes": ["HSE06's band edges were sought on its k-mesh, at points where the ground state's bands lie at or near their edges, and where its own levels pointed to a narrower gap. So a place that symmetry doesn't fix is usually taken from those bands, and is only rough.", "In our tests on 16 gaps under 4 eV, HSE06 with the coupling was 0.2 eV narrower than measured on average, and it can be 1 eV narrower in an ionic crystal.", "Coordinates of k are in the reciprocal axes of the conventional cell."], "values": {"band_gap_eV": 2.52, "gap_type": "indirect", "valence_top_at": "Γ", "conduction_bottom_at": "zone-boundary point k = (0.5, 0, 0)", "least_direct_gap_eV": 2.59, "least_direct_gap_at": "near k = (0.05, 0, −0.19)", "band_gap_with_spin_orbit_eV": 2.46}, "structure": {"cell": {"a": 6.903, "b": 7.039, "c": 8.914, "beta": 107.88}, "sites": [["K", "2a", 0.2432, 0, 0.4375], ["La", "2a", 0.2673, 0.0075, 0.9447], ["Ge", "2a", 0.2837, 0.4773, 0.1867], ["Se", "2a", 0.0844, 0.4312, 0.9218], ["Se", "2a", 0.0863, 0.4733, 0.3558], ["Se", "2a", 0.4707, 0.7332, 0.7632], ["Se", "2a", 0.4889, 0.7506, 0.2236]], "relaxed_in": "r²SCAN+rVV10", "starting_structure": "a calculated one from the Materials Project"}, "ground_state": {"method": "r²SCAN+rVV10", "program": "dft", "energy_above_hull_meV_per_atom": 0, "band_gap_eV": 2.0, "magnetic_order": "none"}, "notes_on_the_results": {"notes": ["The gap with spin–orbit coupling is HSE06's, less the 0.06 eV that the coupling takes from the gap in r²SCAN on this structure."]}, "run_times": {"this_property": ["HSE06 single point with band energies (14 atoms, 24 k-points, bands at 4 k-points): 1.7 min on 16 vCPUs (AMD EPYC).", "r²SCAN single point, 2 runs (14 atoms): 20 s (24 k-points) and 41 s (96 k-points) on 4 vCPUs (AMD EPYC).", "r²SCAN single point with band energies, 2 runs (14 atoms, 24 k-points): 12 s (bands at 32 k-points) and 24 s (bands at 76 k-points) on 16 vCPUs (AMD EPYC).", "r²SCAN single point with band energies (14 atoms, 24 k-points, bands at 11 k-points): 29 s on 4 vCPUs (AMD EPYC).", "r²SCAN+SOC single point with band energies (14 atoms, 24 k-points, with a search for the band edges over many further k-points): 90 s on 16 vCPUs (AMD EPYC).", "Together these used 66 vCPU-minutes.", "Of these, the runs added for a study of the band edges with spin–orbit coupling (methods run: r²SCAN, r²SCAN+SOC) used 40 vCPU-minutes.", "A calculation may also rest on runs that weren't added for it."]}}